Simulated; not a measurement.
{"film": "Ni2Al3", "face": "Ni₂Al₃(10-11)", "precursor": "Ni(tmeda)Cl2", "co_reactants": ["Al(CH3CH(CH2)CH3)3"], "abbreviations": {"CH3CH(CH2)CH3": "isobutyl, C4H9", "tmeda": "tetramethylethylenediamine, C6H16N2"}, "about": "A calculated cycle of thermal atomic layer deposition (ALD), in growth on one face of the film itself, so it says nothing of nucleation on another material. Its values are calculated, and use a measurement only where they say so. The precursor and the process may never have been tried, and volatility wasn't calculated. * marks an adsorbed species, (g) a gas and (s) a solid. Formulas show which atoms are joined, and no multiple bonds.", "caveat": "In rev-vdW-DF2's tests of this slab with Cl, CO and an adatom, a finer k-mesh than the energies' moved an energy of adsorption by up to 0.01 eV (0.9%), a wider cell (where the site was the same) by 0.01 eV (0.9%), and more held layers by 0.04 eV (2.9%), where the percentages are of those energies' mean size.", "series": ["Thermal ALD on Ni₂Al₃(10-11) with Al(CH3CH(CH2)CH3)3, in which the metal's precursor changes", "Thermal ALD on Ni₂Al₃(10-11) from Ni(tmeda)Cl2, in which the co-reactant changes", "Thermal ALD from Ni(tmeda)Cl2 and Al(CH3CH(CH2)CH3)3, in which the film or its face changes"], "conditions": "Ni(tmeda)Cl2 at 10 Pa for 2 s, then Al(CH3CH(CH2)CH3)3 at 100 Pa for 10 s, each followed by 5 s in vacuum.", "method": {"slab": "The slab was cut from the crystal at rev-vdW-DF2's lattice (a = 4.023, c = 4.895 Å), and is 8.5 Å thick, with its lowest 56% of atoms held and Al outermost. In rev-vdW-DF2 it had the lowest surface energy of 27 endings of 9 low-index faces that aren't polar, each in its smallest cell, at chemical potentials midway between those of the film's equilibria with its two neighbouring solids.", "dft": "Plane-wave PAW DFT in our DFT code. Each adsorbed fragment and each step was calculated alone on a slab about 11 to 14 Å wide. Learned potentials proposed poses and paths, and rev-vdW-DF2 gave the structures and the adsorbates' harmonic vibrations. r²SCAN+rVV10, optB88-vdW and RPBE are single points on those. optB88-vdW is close kin to rev-vdW-DF2, so their agreement shows little. RPBE has no dispersion, and can leave a molecule unbound on those structures, which acts as a false barrier to its landing, so its kinetics means little for bulky precursors.", "network": "The steps were listed by rule: the loss of each ligand, the scissions of small fragments, chosen transfers of H and of ligands, and the ways to volatile products. A step outside that list may be faster. A metal complex or silane that any of our cycles doses is taken only in the pose in which it lands, even where a step makes it on the face. Some have a form that is lower by 0.2 to about 2 eV, so such a step can be far too slow. A larger ligand breaks down only by the one or two routes that a rough search with the learned potential PET-MAD found easiest, and takes H in one order. That choice matters: for one Ru precursor, adding other cycles' carbon fragments cut the growth 7 to 600 times, and the precursor's own deposition thousands of times. The co-reactant by itself runs on all this cycle's steps, which depend on the precursor's ligands, so its own deposit, and whether growth counts as self-limited, can differ greatly between cycles on one face.", "rates": "Harmonic transition-state theory, on the adsorbates' own modes less a saddle's lowest, with those under 50 cm⁻¹ raised to that, and ideal gases with their full entropy. There's no tunnelling, and equivalent paths count once. Diffusion and a molecule's landing in its adsorbed state are assumed to have no barrier. An atom joins or leaves a solid, with no barrier, as a bare adatom. On a flat face a lone one usually lies well above the solid, so the last ligand may leave more easily at a real step or island. A metal atom can also do so with one of the face's O, as at a kink, and in a further run with one halogen. Either can give etching, which may or may not be real. Where DFT's layers of a compound film's own elements, or of Al or Zn, gather into islands, atoms also pass straight between those and the solids, which can speed etching as well as growth, though a step's values are a lone adatom's. Other atoms first have to leave theirs.", "simulation": "Our own mean-field rate equations, with 15 sites a nm² and nothing fitted to measurements, ran from the clean face for up to 100 cycles. Residues can go on building up for thousands, so even a growth that isn't marked as still changing may later fall, or stop. By-products never return, one with a metal, Si or B but no C or H leaves no faster than its vapour pressure in that functional allows (where it isn't also a reactant, and the calculated solids and 100 Pa of O2 can make it up; RPBE's is often many powers of ten above the others', and can give false etching), and the face keeps its structure. In a cycle, residues stay on top and block the face, and a solid that their chemical potentials favour is only noted. The precursor was also run by itself, on the steps that all its cycles on this face share, and once more with its metal's carbides, nitrides, oxides and phosphides free to grow and one atomic layer of the film within reach. Any carbon of its own can also become graphite, with no barrier, in a third such run, and in no other. In those three its own O, and its N except on a nitride, are crowded as its other fragments are. No other solid has a surface of its own, so the model can miss the growth of an oxide that ends a real window. The cycles ended sooner only where they repeated exactly, or were very slow to integrate. Any others are marked as still changing if their deposit varied by over 5% plus 0.005 atoms a nm² in the last 30, unless they swing. A swing's mean can depend on the time steps. The metal and each calculated compound of the film's two elements can grow, with no barrier to nucleation or to mixing, though a bare metal atom reaches a compound only through its pure solid, and one atomic layer of the earlier film can react in each cycle, or in the whole of a reactant's run by itself. Many windows rest on that depth. Bare foreign adatoms that are under 1e-20 a site name no solid, unless the face also holds islands of them, or bare carbon chains.", "crowding": "A fragment's binding weakens as in DFT's layers of it, or of one with the same two or more atoms other than H, and steeply beyond the densest, which a small cell can make too sharp for a large ligand. Any other, and NH3, is raised by the layer's spreading pressure times its van der Waals footprint, and if it's volatile by at most its binding. Any attraction in DFT's layers is left out, unless single atoms gather into islands. A gas with a calculated vapour pressure counts as volatile above 1e-4 Pa, a sharp switch that can itself start or stop the growth. Only this cycle's own layers lend their curves, so another cycle on this face may crowd the same fragment differently. A molecule that may lie on top of the layer takes almost no room, so one that evaporates slowly can pile up past a layer. A metal complex's saddle is raised as its reactants are, and any other by the mean of its two sides. There are no hydrogen bonds between unlike species, so NH3 and H2O are hindered too much. In 5678 of our rev-vdW-DF2 calculations of a fragment or a saddle in a layer of another, made after this rule was chosen, the mean rise was 0.52 eV, and 0.80 eV by this rule, whose mean error was 0.50 eV (77% of the rises' mean size). 40% of those layers were of O, CO, Cl or F, and 75% on pure metals. A full layer can jam, since a step's products need their whole size in it, which can give a false lack of growth. Growth can be very sensitive to those sizes: making one residue 7% smaller cut one cycle's a hundredfold, and giving fragments that differ only in H their own sizes, in place of one, moved some onsets by over 200 K, in several functionals alike. The model also assumes that H crowds only H, that bare metal atoms crowd only each other, that a co-reactant's own O, N, halogen, Si, B, Al or Zn species crowd only each other (but for O beside a halide or oxide precursor), and that all the rest crowd each other. In DFT's layers those groups do crowd each other. The assumption stands in for a real layer's defects and for reactions on top of it, so the groups' amounts can add up to more than a real face holds. One further run has a single group. Where a layer was calculated in two cells, and its lone fragment binds more strongly in the wider one than in the narrower, that gain is left out, as is any smaller repulsion."}, "checks_against_measurements": ["This model missed our pass mark against published processes (70% of each outcome right, and temperatures within 50 K, better than guessing their median and 75% in order). So did an earlier version, whose cases guided its changes. It ran at its own doses, on flat faces, and is fitted to no case, but wasn't built blind to any. Growth counted, self-limited or not, at any temperature that the paper tried, unless one foreign solid stayed favoured. The figures are rev-vdW-DF2's. Its new cases are too few for a pass. Of 6 processes that grew the metal, it grew it in 3, but all of those are just old cases with one more dose. In 6 that grew an oxide or a nitride, it grew no metal, but nothing else either. For 7 precursors, its temperatures of decomposition were a mean 219 K from the published ones (42% of the absolute temperature; +162 K with its sign), or 120 K (23%; +40 K) if their carbon can become graphite, against 85 K for guessing their median. Many of the published ones are only upper bounds, and one is disputed. On the old cases, which are no test of the changes, it grew the metal in 19 of the 24 that did (RPBE in 4, and rev-vdW-DF2 in 2 if every adsorbate crowds every other), and wrongly in 3 of the 11 that didn't. It was off by 78 K (16%; +58 K) in 18 lowest reported temperatures of growth, against 47 K for guessing, and by 267 K (50%; +255 K) in 8 of decomposition, or 126 K (24%; +37 K) with graphite, against 86 K. Temperatures outside 50 to 650 °C count as those ends, and without graphite 9 of the 15 precursors didn't decompose below 650 °C. Most of the processes that grew the metal burn the ligands of Ru, Rh or Ir, and none confirms the model's growth from a chloride, or of a silicide or an aluminide.", "The model also missed our pass mark on published processes for Co, Cu, Ni, Pt, W and four nitrides, with no silicide or aluminide among them. They were listed beforehand, but the model was then changed after runs on closely related cycles, and a few weren't calculated. In rev-vdW-DF2 it grew the metal in 13 of 15 that did (7 if every adsorbate crowds every other, and 4 in RPBE), though two of those were only a Cu precursor's own decomposition. The count stayed at 13 until more of nitrogen's steps were added, which made it 14, but that came after these results had been seen, so the gain is no test. It grew the metal in just 2 of 12 more that had been set aside as poorer tests. It grew a conducting nitride in 2 of 10 that did, and only from 450 °C. Of 28 that gave an oxide, another nitride or nothing, it wrongly grew the conductor in 11 (4 with that crowding), and nothing in 14. With O₂ or O₃ as the only co-reactant, all 12 processes of Co, Cu, Ni and W really gave oxides, but it gave the metal in 7. It was off by a mean 122 K (23% of the absolute temperature; +89 K with its sign) in 11 lowest reported temperatures of growth, most of all on the nitrides, against 79 K for guessing their median. In 11 temperatures of decomposition, many only bounds and none on Cu or Ni, it was off by 264 K (51%; +264 K), or 135 K (26%; +84 K) with graphite, against 66 K. Those figures count as 650 °C the 2 that didn't grow below that, and the 7 that didn't decompose (1 with graphite).", "Against the tabulated enthalpies of 26 whole reactions of 12 precursors (halides, carbonyls and RuO₄), for each molecule of precursor, the mean absolute error was 1.57 eV (47% of the mean size) in rev-vdW-DF2, 1.59 (47%) in r²SCAN+rVV10, 1.94 (57%) in optB88-vdW and 1.76 (52%) in RPBE. Every one was too far uphill in every method, so the methods' spread doesn't show this error. VASP repeated three of them in all but RPBE, and was a further 0.05 to 0.36 eV uphill (2% to 13% of the error). In rev-vdW-DF2, 93 differences between them of over 0.3 eV (5.1 on average) were 15% off, and 95% had the right sign. So rev-vdW-DF2 missed our pass mark (0.5 eV and 15%). For 3 that burn two precursors' ligands, the mean absolute error was 5.53 eV (8.9% of the mean size) in rev-vdW-DF2, 4.46 (7.1%) in r²SCAN+rVV10, 5.67 (9.1%) in optB88-vdW and 4.88 (7.8%) in RPBE. So rev-vdW-DF2 missed our pass mark (the same).", "Against 15 barriers of small molecules on Ru, Rh, Ir and NiAl, derived from measurements (three are those of functionals that match molecular beams, one of them RPBE), the mean absolute error was 0.41 eV (46% of the mean size) in rev-vdW-DF2, 0.50 (55%) in r²SCAN+rVV10, 0.35 (39%) in optB88-vdW and 0.16 (18%) in RPBE. On average rev-vdW-DF2 put the 7 from the gas 0.56 eV (77%) too low, the 5 splittings on the surface 0.29 eV (31%) too low and the 3 recombinations 0.28 eV (22%) too high. In rev-vdW-DF2, 29 differences between them of over 0.2 eV (0.87 on average) were 58% off, and 86% had the right sign. So rev-vdW-DF2 missed our pass mark (0.2 eV and 25%, with differences under 50% off and 85% right in sign). RPBE met it. Trends between faces are barely tested. No measured case had a halogen, a precursor or a large ligand, or was on Mo or a silicide.", "Against 9 binding energies of H, O and small molecules on Ru, Rh and Ir, derived from measurements, the mean absolute error was 0.33 eV (29% of the mean size) in rev-vdW-DF2, 0.49 (43%) in r²SCAN+rVV10, 0.33 (29%) in optB88-vdW and 0.29 (25%) in RPBE. In rev-vdW-DF2, all of them were too strong. RPBE's error is mostly that of NH₃ and two alkanes, which it binds too weakly or not at all. In rev-vdW-DF2, 7 differences between them of over 0.2 eV (0.61 on average) were 25% off, and 100% had the right sign. So rev-vdW-DF2 missed our pass mark (0.2 eV and 25%, with differences under 50% off and 85% right in sign). Trends between faces are barely tested. No measured case had a halogen, a precursor or a large ligand, or was on Mo or a compound."], "this_network": {"fragments": 102, "steps": {"with a saddle": 139, "with no saddle on their lowest proposed path": 2, "with an estimated top": 8, "dropped, since a fragment of theirs falls apart by itself": 1}, "layers": 17}, "how_steps_are_given": "Each functional's list is the reaction energy and the barrier (electronic, in eV), and log10 of the rate constant per second at 200, 300 and 400 °C. All are for the bare face, and count from reactants that lie apart, so crowding changes them. A rate is the constant times each reactant's coverage, and a landing's is for one site at its dose's pressure. The bonds and the prefactor are rev-vdW-DF2's, and the prefactor goes with the electronic barrier at 300 °C. The lists of fastest steps rank only scissions, chosen transfers and desorption, and not additions or most other reverse steps, which may be faster.", "cycle": {"simulation": "rev-vdW-DF2's at 200 °C", "outcome": "the cycles deposit an excess of the co-reactant's metal, off the film's composition, with solid C favoured; a dose converts or removes nearly all of the main solid within reach, so the amounts may depend on that assumed depth; the co-reactant by itself, from the clean face, goes on depositing its own metal", "its mean cycle's balance for each Ni atom, to two figures, without traces but with side reactions, which an endless supply of gas can make huge": "24 Al(CH3CH(CH2)CH3)3(g) + Ni(tmeda)Cl2(g) → 0.057 Ni5Al3(s) + 0.7 NiAl3(s) + 21 Al(s) + 0.47 Al(CH3CH(CH2)CH3)2Cl(g) + 0.049 Al(CH3CH(CH2)CH3)Cl2(g) + 0.48 AlCl3(g) + tmeda(g) + 71 CH3C(CH2)CH3(g) + 35 H2(g)", "route": "One closed route along that cycle's net flows, for one unit of NiAl3. Others run beside it, so its net reaction needn't be the balance.", "net": {"reaction": "11/3 Al(CH3CH(CH2)CH3)3(g) + Ni(tmeda)Cl2(g) → NiAl3(s) + 2/3 AlCl3(g) + tmeda(g) + 11 CH3C(CH2)CH3(g) + 11/2 H2(g)", "electronic energy, and free energy at 200, 300 and 400 °C with each gas at 1 bar, in eV": {"rev-vdW-DF2": [4.59, -6.71, -8.71, -10.71], "r²SCAN+rVV10": [6.27, -5.03, -7.03, -9.03], "optB88-vdW": [5.09, -6.21, -8.21, -10.22], "RPBE": [1.86, -9.44, -11.44, -13.45]}, "agreement": "The functionals agree on the sign at 300 °C, where they differ by up to 4.41 eV, or 50% of its mean size.", "by_other_methods": {"about": "Enthalpy at 298 K, partly from measurement. The gases and the solid's free atoms are in each method, in Gaussians, with rev-vdW-DF2's vibrations. The atoms condense by their elements' measured enthalpies of sublimation (CRC Handbook, 2000), and a compound forms from its elements in rev-vdW-DF2. It has no spin–orbit coupling, whose lowering of a heavy atom would put deposition further downhill. No rate or simulation uses it. Against the tabulated enthalpies of 12 reductions of gaseous halides and oxides by H₂, the mean absolute error was 0.46 eV (20% of the mean size) in ωB97M-V, 0.55 (23%) in ωB97M(2) and 0.35 (15%) in CCSD(T). So ωB97M-V missed our pass mark (0.5 eV and 15%). On the 26 reactions by which the slabs' methods were checked, the mean absolute error was 0.72 eV (21% of the mean size) in ωB97M-V, 0.85 (25%) in ωB97M(2) and 0.32 (9.4%) in CCSD(T). On the 3 that burn ligands, the mean absolute error was 1.68 eV (2.7% of the mean size) in ωB97M-V, 1.68 (2.7%) in ωB97M(2) and 0.32 (2.1%) in CCSD(T) (on the 1 that gave a value). No scored case had Rh or Ir. The double hybrid ωB97M(2) can break down on Ni and Co complexes: it gives 4.0 eV for Ni(CO)4 → Ni + 4 CO, over twice CCSD(T)'s 1.9. No scored case had Co.", "enthalpy_at_25_°C_eV": {"CCSD(T)": 4.66, "ωB97M-V": 5.08, "ωB97M(2)": 5.25}}}, "doses": [{"dose": "Ni(tmeda)Cl2", "sum": "2/3 Al(s) + Ni(tmeda)Cl2(g) → 2/3 AlCl3(g) + Ni* + tmeda(g)", "steps": [{"step": "Ni(tmeda)Cl2(g) → Ni(tmeda)Cl2*", "rev-vdW-DF2": [-4.91, 0.0, 3.7, 3.7, 3.6], "r²SCAN+rVV10": [-4.47, 0.0, 3.7, 3.7, 3.6], "optB88-vdW": [-5.03, 0.0, 3.7, 3.7, 3.6], "RPBE": [-3.09, 0.0, 3.7, 3.7, 3.6]}, {"step": "Ni(tmeda)Cl2* → NiCl2* + tmeda*", "note": "Its lowest proposed path only rose, with no saddle, so the barrier is a lower bound for that path.", "rev-vdW-DF2": [-0.17, 0.37, 9.1, 9.8, 10.2], "r²SCAN+rVV10": [-0.17, 0.41, 8.7, 9.4, 10.0], "optB88-vdW": [-0.13, 0.36, 9.2, 9.8, 10.3], "RPBE": [-0.37, 0.24, 10.5, 10.9, 11.2], "log10_prefactor": 13.0}, {"step": "tmeda* → tmeda(g)", "rev-vdW-DF2": [1.65, 1.65, 2.7, 5.6, 7.5], "r²SCAN+rVV10": [1.76, 1.76, 1.6, 4.6, 6.7], "optB88-vdW": [1.72, 1.72, 2.0, 5.0, 7.1], "RPBE": [0.18, 0.18, 13.0, 13.1, 13.1], "log10_prefactor": 20.1}, {"step": "NiCl2* → NiCl* + Cl*", "rev-vdW-DF2": [-0.26, 0.12, 11.2, 11.5, 11.6], "r²SCAN+rVV10": [-0.16, 0.2, 10.4, 10.8, 11.0], "optB88-vdW": [-0.26, 0.1, 11.4, 11.6, 11.7], "RPBE": [-0.29, 0.12, 11.3, 11.5, 11.6], "bonds_at_the_saddle": "Ni–Cl 2.96 Å", "log10_prefactor": 12.5}, {"step": "NiCl* → Ni* + Cl*", "rev-vdW-DF2": [0.13, 0.33, 9.1, 9.7, 10.1], "r²SCAN+rVV10": [0.29, 0.45, 7.8, 8.6, 9.2], "optB88-vdW": [0.11, 0.31, 9.3, 9.8, 10.3], "RPBE": [0.12, 0.35, 8.9, 9.5, 10.0], "bonds_at_the_saddle": "Ni–Cl 3.02 Å", "log10_prefactor": 12.6}, {"step": "Al(s) → Al*", "times": "2/3", "reaction_energy_eV": {"rev-vdW-DF2": -0.08, "r²SCAN+rVV10": 0.0, "optB88-vdW": -0.17, "RPBE": -0.1}}, {"step": "Al* + Cl* → AlCl*", "times": "2/3", "rev-vdW-DF2": [0.33, 0.74, 5.0, 6.4, 7.4], "r²SCAN+rVV10": [0.34, 0.87, 3.7, 5.3, 6.4], "optB88-vdW": [0.32, 0.72, 5.3, 6.6, 7.5], "RPBE": [0.12, 0.81, 4.3, 5.8, 6.8], "bonds_at_the_saddle": "Al–Cl 3.09 Å", "log10_prefactor": 12.9}, {"step": "AlCl* + Cl* → AlCl2*", "times": "2/3", "rev-vdW-DF2": [0.5, 0.68, 5.2, 6.4, 7.3], "r²SCAN+rVV10": [0.6, 0.69, 5.0, 6.3, 7.2], "optB88-vdW": [0.46, 0.66, 5.3, 6.6, 7.4], "RPBE": [0.63, 0.83, 3.5, 5.1, 6.2], "bonds_at_the_saddle": "Al–Cl 2.92 Å", "log10_prefactor": 12.4}, {"step": "AlCl2* + Cl* → AlCl3*", "times": "2/3", "rev-vdW-DF2": [-0.09, 0.39, 8.5, 9.3, 9.8], "r²SCAN+rVV10": [-0.19, 0.34, 9.1, 9.7, 10.1], "optB88-vdW": [-0.11, 0.39, 8.5, 9.2, 9.7], "RPBE": [0.02, 7.6, 8.5, 9.1], "bonds_at_the_saddle": "Al–Cl 3.31 Å", "log10_prefactor": 12.6}, {"step": "AlCl3* → AlCl3(g)", "times": "2/3", "rev-vdW-DF2": [2.56, 2.56, -10.1, -5.6, -2.4], "r²SCAN+rVV10": [2.66, 2.66, -11.2, -6.4, -3.1], "optB88-vdW": [2.65, 2.65, -11.0, -6.3, -3.0], "RPBE": [1.81, 1.81, -2.1, 1.0, 3.2], "log10_prefactor": 17.0}]}, {"dose": "Al(CH3CH(CH2)CH3)3", "sum": "11/3 Al(CH3CH(CH2)CH3)3(g) + Ni* → NiAl3(s) + 2/3 Al(s) + 11 CH3C(CH2)CH3(g) + 11/2 H2(g)", "steps": [{"step": "Al(CH3CH(CH2)CH3)3(g) → Al(CH3CH(CH2)CH3)3*", "times": "11/3", "rev-vdW-DF2": [-1.48, 0.0, 4.8, 4.7, 4.7], "r²SCAN+rVV10": [-1.59, 0.0, 4.8, 4.7, 4.7], "optB88-vdW": [-1.57, 0.0, 4.8, 4.7, 4.7], "RPBE": [0.3, 0.3, -4.6, -3.9, -3.4]}, {"step": "Al(CH3CH(CH2)CH3)3* → Al(CH3CH(CH2)CH3)2* + CH3CH(CH2)CH3*", "times": "11/3", "rev-vdW-DF2": [-0.86, 0.03, 12.5, 12.5, 12.5], "r²SCAN+rVV10": [-0.91, 0.06, 12.1, 12.3, 12.3], "optB88-vdW": [-0.84, 0.03, 12.5, 12.5, 12.6], "RPBE": [-1.04, 0.01, 12.7, 12.7, 12.7], "bonds_at_the_saddle": "Al–C 2.47 Å", "log10_prefactor": 12.8}, {"step": "Al(CH3CH(CH2)CH3)2* → Al(CH3CH(CH2)CH3)* + CH3CH(CH2)CH3*", "times": "11/3", "rev-vdW-DF2": [-0.65, 0.12, 11.0, 11.2, 11.4], "r²SCAN+rVV10": [-0.63, 0.15, 10.7, 11.0, 11.2], "optB88-vdW": [-0.69, 0.11, 11.1, 11.3, 11.5], "RPBE": [-0.82, 0.0, 12.4, 12.4, 12.4], "bonds_at_the_saddle": "Al–C 2.50 Å", "log10_prefactor": 12.3}, {"step": "Al(CH3CH(CH2)CH3)* → Al* + CH3CH(CH2)CH3*", "times": "11/3", "rev-vdW-DF2": [-0.24, 0.86, 3.9, 5.4, 6.6], "r²SCAN+rVV10": [-0.2, 0.96, 2.8, 4.6, 5.8], "optB88-vdW": [-0.24, 0.92, 3.2, 4.9, 6.1], "RPBE": [-0.1, 1.02, 2.2, 4.1, 5.4], "bonds_at_the_saddle": "Al–C 2.48 Å", "log10_prefactor": 13.0}, {"step": "CH3CH(CH2)CH3* → CH3C(CH2)CH3* + H*", "times": "11", "rev-vdW-DF2": [-0.17, 0.89, 4.6, 6.1, 7.2], "r²SCAN+rVV10": [-0.14, 0.95, 4.0, 5.6, 6.7], "optB88-vdW": [-0.22, 0.88, 4.8, 6.2, 7.3], "RPBE": [-0.02, 0.94, 4.1, 5.7, 6.8], "bonds_at_the_saddle": "C–H 2.06 Å", "log10_prefactor": 14.0}, {"step": "CH3C(CH2)CH3* → CH3C(CH2)CH3(g)", "times": "11", "rev-vdW-DF2": [1.48, 1.48, 2.0, 4.7, 6.6], "r²SCAN+rVV10": [1.55, 1.55, 1.3, 4.1, 6.1], "optB88-vdW": [1.56, 1.56, 1.3, 4.1, 6.0], "RPBE": [0.64, 0.64, 11.0, 12.1, 12.9], "log10_prefactor": 17.8}, {"step": "2 H* → H2*", "times": "11/2", "rev-vdW-DF2": [0.8, 1.05, 2.4, 4.2, 5.6], "r²SCAN+rVV10": [0.92, 1.19, 0.9, 3.0, 4.5], "optB88-vdW": [0.87, 1.13, 1.5, 3.5, 5.0], "RPBE": [0.73, 1.05, 2.3, 4.2, 5.6], "bonds_at_the_saddle": "H–H 0.92 Å", "log10_prefactor": 13.4}, {"step": "H2* → H2(g)", "times": "11/2", "rev-vdW-DF2": [0.05, 0.05, 11.5, 11.4, 11.3], "r²SCAN+rVV10": [0.05, 0.05, 11.5, 11.4, 11.3], "optB88-vdW": [0.06, 0.06, 11.3, 11.3, 11.2], "RPBE": [-0.01, 0.0, 12.1, 11.9, 11.8], "log10_prefactor": 11.8}, {"step": "Al* → Al(s)", "times": "2/3", "reaction_energy_eV": {"rev-vdW-DF2": 0.08, "r²SCAN+rVV10": 0.0, "optB88-vdW": 0.17, "RPBE": 0.1}}, {"step": "Ni* → Ni(s)", "reaction_energy_eV": {"rev-vdW-DF2": 0.06, "r²SCAN+rVV10": -0.2, "optB88-vdW": 0.13, "RPBE": 0.2}}, {"step": "1/3 Ni(s) + Al* → 1/3 NiAl3(s)", "times": "3", "reaction_energy_eV": {"r²SCAN+rVV10": -0.54, "optB88-vdW": -0.41, "RPBE": -0.43}}]}]}, "competing_reactions": {"fastest_steps_of_each_reactant_and_ligand": {"Ni(tmeda)Cl2*": [{"step": "Ni(tmeda)Cl2* → Ni(tmeda)Cl* + Cl*", "rev-vdW-DF2": [-0.62, 0.01, 12.2, 12.2, 12.3], "r²SCAN+rVV10": [-0.63, 0.04, 11.9, 12.0, 12.1], "optB88-vdW": [-0.6, 0.01, 12.2, 12.3, 12.3], "RPBE": [-0.83, 0.0, 12.4, 12.4, 12.4], "bonds_at_the_saddle": "Ni–Cl 2.79 Å", "log10_prefactor": 12.3}, {"step": "Al(CH3CH(CH2)CH3)3* + Ni(tmeda)Cl2* → Al(CH3CH(CH2)CH3)3Cl* + Ni(tmeda)Cl*", "note": "Its top isn't a converged saddle, but is held where a learned potential's was.", "rev-vdW-DF2": [-0.42, 9.0, 9.8, 10.4], "r²SCAN+rVV10": [-0.4, 0.55, 8.1, 9.0, 9.7], "optB88-vdW": [-0.5, 0.33, 10.4, 11.0, 11.4], "RPBE": [-0.9, 0.45, 9.2, 10.0, 10.5], "log10_prefactor": 13.9}, {"step": "Ni(tmeda)Cl2* → NiCl2* + tmeda*", "values": "as above"}, {"step": "Ni(tmeda)Cl2* → Ni(tmeda)Cl2(g)", "rev-vdW-DF2": [4.91, 4.91, -34.3, -25.3, -19.0], "r²SCAN+rVV10": [4.47, 4.47, -29.5, -21.4, -15.6], "optB88-vdW": [5.03, 5.03, -35.5, -26.3, -19.9], "RPBE": [3.09, 3.09, -14.9, -9.3, -5.4], "log10_prefactor": 17.9}], "Al(CH3CH(CH2)CH3)3*": [{"step": "Al(CH3CH(CH2)CH3)3* → Al(CH3CH(CH2)CH3)2* + CH3CH(CH2)CH3*", "values": "as above"}, {"step": "Al(CH3CH(CH2)CH3)3* + Ni(tmeda)Cl2* → Al(CH3CH(CH2)CH3)3Cl* + Ni(tmeda)Cl*", "values": "as above"}, {"step": "Al(CH3CH(CH2)CH3)3* → Al(CH3CH(CH2)CH3)3(g)", "rev-vdW-DF2": [1.48, 1.48, 3.4, 6.1, 7.9], "r²SCAN+rVV10": [1.59, 1.59, 2.2, 5.1, 7.1], "optB88-vdW": [1.57, 1.57, 2.4, 5.3, 7.2], "RPBE": [-0.3, 0.0, 13.0, 13.1, 13.1], "log10_prefactor": 19.1}], "tmeda*": [{"step": "tmeda* → CH3N(CH3)CH2CH2* + N(CH3)2*", "rev-vdW-DF2": [-1.93, 1.12, 3.8, 5.6, 6.9], "r²SCAN+rVV10": [-2.07, 1.07, 4.3, 6.0, 7.3], "optB88-vdW": [-2.02, 1.04, 4.6, 6.3, 7.5], "RPBE": [-2.12, 1.1, 4.0, 5.7, 7.0], "bonds_at_the_saddle": "C–N 2.28 Å", "log10_prefactor": 15.4}, {"step": "tmeda* → tmeda(g)", "values": "as above"}, {"step": "tmeda* → CH3N(CH2)CH2CH2N(CH3)CH3* + H*", "rev-vdW-DF2": [-0.51, 1.29, 1.3, 3.3, 4.8], "r²SCAN+rVV10": [-0.56, 1.37, 0.4, 2.6, 4.1], "optB88-vdW": [-0.59, 1.31, 0.9, 3.0, 4.5], "RPBE": [-0.44, 1.4, 0.1, 2.3, 3.9], "bonds_at_the_saddle": "C–H 1.52 Å", "log10_prefactor": 14.6}], "CH3CH(CH2)CH3*": [{"step": "CH3CH(CH2)CH3* → CH3C(CH2)CH3* + H*", "values": "as above"}]}, "the_precursor_alone": {"about": "One dose and purge of the precursor on the clean face at 400 °C, in rev-vdW-DF2's simulation.", "gases_given_off_less_taken_up_per_nm2": {"Ni(tmeda)Cl2(g)": -15, "tmeda(g)": 15, "AlCl3(g)": 5.8, "H2(g)": 0.097, "CH3NCH2(g)": 0.094, "C2H4(g)": 0.036, "CH3N(CH3)CHCH2(g)": 0.018}, "left_on_each_nm2": {"Ni*": 12, "NiCl2*": 3.5, "AlCl3*": 1.7, "Cl*": 0.065}, "one_of_its_routes": "Ni(tmeda)Cl2(g) → NiCl2* + tmeda(g)", "steps": [{"step": "Ni(tmeda)Cl2(g) → Ni(tmeda)Cl2*", "values": "as above"}, {"step": "Ni(tmeda)Cl2* → NiCl2* + tmeda*", "values": "as above"}, {"step": "tmeda* → tmeda(g)", "values": "as above"}]}, "by_thermodynamics": {"about": "Each reactant's most favourable overall reaction by itself or with the film, whatever its rate, among the calculated solids and this network's gases, by rev-vdW-DF2's free energy at 300 °C.", "Ni(tmeda)Cl2": {"reaction": "11/3 Ni2Al3(s) + Ni(tmeda)Cl2(g) → 2/3 AlCl3(s) + 25/3 NiAl(s) + 2 AlN(s) + 2 C(s) + 4 CH4(g)", "electronic energy, and free energy at 200, 300 and 400 °C with each gas at 1 bar, in eV": {"rev-vdW-DF2": [-10.01, -12.4, -12.81, -13.21], "r²SCAN+rVV10": [-10.1, -12.49, -12.9, -13.3], "optB88-vdW": [-10.26, -12.66, -13.06, -13.47], "RPBE": [-9.16, -11.55, -11.96, -12.36]}, "agreement": "The functionals agree on the sign at 300 °C, where they differ by up to 1.10 eV, or 9% of its mean size."}, "Al(CH3CH(CH2)CH3)3": {"reaction": "Al(CH3CH(CH2)CH3)3(g) → 1/4 Al4C3(s) + 9/2 C(s) + 27/4 CH4(g)", "electronic energy, and free energy at 200, 300 and 400 °C with each gas at 1 bar, in eV": {"rev-vdW-DF2": [-2.94, -6.81, -7.52, -8.21], "r²SCAN+rVV10": [-3.08, -6.95, -7.65, -8.34], "optB88-vdW": [-2.96, -6.83, -7.54, -8.23], "RPBE": [-3.07, -6.94, -7.64, -8.34]}, "agreement": "The functionals agree on the sign at 300 °C, where they differ by up to 0.13 eV, or 2% of its mean size."}}, "decomposition_in_the_gas": {"method": "Single points in Gaussian bases in our DFT code, on PBE0-D3(BJ) structures, for the single steps that a search with the learned potential OrbMol-v2 found likeliest. Saddles have transition-state theory's rates, and bonds that break without one a ceiling, from rejoining at every collision. The rates are for 10 Pa of the vapour in 100 Pa of N2, and are forward ones alone, so less is lost where the products rejoin. Surfaces, chains and routes of several steps aren't counted, and can be far faster. Against 5 measured rates of silanes' and aluminium alkyls' eliminations at high pressure, the rates were off by a mean factor of 18.1 in ωB97M-V, 19.8 in PBE0-D3(BJ) and 86.0 in r²SCAN-D4. As free-energy barriers, in ωB97M-V, 8 differences between them of over 0.2 eV (0.68 on average) were 29% off, and 100% had the right sign. So ωB97M-V missed our pass mark (tenfold, with differences under 50% off and 85% right in sign). No transition metal's rate was checked, nor the slowing at low pressure. These rates aren't in the simulation.", "Ni(tmeda)Cl2": {"fastest_at_400_°C": "Ni(tmeda)Cl2 → NiCl2 + tmeda", "doubts": ["Some of these results are doubtful; see the notes after them."], "log10 of a ceiling on the calculated channels' forward rate per second at 200, 300 and 400 °C": {"ωB97M-V": [-6.5, -2.2, 0.9], "PBE0-D3(BJ)": [-5.7, -1.5, 1.4], "r²SCAN-D4": [-5.7, -1.4, 1.5], "ωB97M(2)": [-7.6, -3.0, 0.1], "CCSD(T)": [-9.4, -4.5, -1.1]}, "notes_on_the_results": {"doubts": ["ωB97M-V's energy of Ni(tmeda)Cl2 → NiCl2 + tmeda is 26 kJ/mol below CCSD(T)'s 269 (both electronic), so the main value is unsure."]}}, "Al(CH3CH(CH2)CH3)3": {"fastest_at_400_°C": "Al(CH3CH(CH2)CH3)3 → AlH(CH3CH(CH2)CH3)2 + CH3C(CH2)CH3", "doubts": ["Some of these results are doubtful; see the notes after them."], "log10 of the calculated channels' forward rate per second at 200, 300 and 400 °C": {"ωB97M-V": [1.4, 3.6, 5.1], "PBE0-D3(BJ)": [2.2, 4.3, 5.7], "r²SCAN-D4": [3.6, 5.4, 6.4], "ωB97M(2)": [1.1, 3.3, 4.9], "CCSD(T)": [1.1, 3.3, 4.9]}, "notes_on_the_results": {"doubts": ["This molecule is one of the check's. At 140 °C and high pressure, ωB97M-V's rate for single molecules is 280 times too fast."]}}}}, "simulated_growth": {"about": "Simulated every 25 °C. Growth is the metal's atoms a nm² in the last cycle, and counts from 0.15. It's unlimited, as in chemical vapour deposition, if it's over 30 or if a dose of the precursor by itself still deposits over a quarter as much after 200 to 1,900 s of it, on the shared steps, which lack any traps or routes that this cycle's add. That deposit may then still be changing, by tenfold or more. What one reactant deposits otherwise is named at about that share, and etching is a net loss of the metal. Such rates assume an endless supply of gas. Self-limited growth needn't be saturated, since the cycle may clear the residues that stop a reactant by itself. A window is where growth is self-limited, the metal's share of the deposit is within 9 at.% of the film's, the precursor doesn't go on depositing with its residues, and no foreign solid is named. One is named only if it's favoured at the end of every dose (in unlimited growth, of the precursor's), among the elements and the incomplete set of compounds, nearly all binary, that were calculated. The face also has to hold over one atom a nm² of each of its foreign elements, even if only in whole ligands, so a solid may be favoured within a window too. Of several, the one that gains most for each of its atoms is named, though another may be more stable. Where the cycles swing, and no solid passes that test in all of them, one that passes it in over half of them is named. Wherever growth passed those tests as self-limited, up to five cycles were also run with the precursor's dose 100 times as long, and likewise with that of any co-reactant with Al or Zn. The precursor's part of a deposit is its metal, and that co-reactant's is all the rest. Unless that part was then under 4.5 atoms a nm², or under 7.5 times the usual growth, whole runs followed with the dose 10 and 100 times as long, and one that swings gives its mean. A rise from one length to the next is steep if each usual dose's length adds over 0.15 atoms a nm², and over a quarter of the usual growth. Growth doesn't count as self-limited where that part passes 45 atoms a nm² (80 for the precursor on a metal, with a co-reactant of Si or B, or with one of Al or Zn where the precursor alone deposits under 0.15) with or after a steep rise, even if it then levels off. Where the hundredfold dose gave under 45, but over 13.5 and over 22.5 times the usual growth, a dose 1,000 times as long was run too, which counts only if its own rise is steep. All those runs start from the clean face, which a longer dose can poison sooner, so a rise can be missed. The amounts are given up to 400 °C, and not for the further runs. All four functionals put every checked deposition from a halide, a carbonyl or RuO4 too far uphill, by about half of its enthalpy's mean size, so a lack of growth, or etching, may be false even where they agree.", "doubt": "As the precursor lands, a ligand already lets go of much of its hold on the metal, so its binding includes that, and its first barriers aren't those of the whole molecule. Whether a search finds such a form is partly chance, and can make similar precursors' binding differ by over 2 eV. The precursor's carbon has no sink in the model's main runs, so any that stays shuts the face, and limits the growth by assumption. A lack of deposition by the precursor alone, or a window's upper end, is therefore no sign that it's stable. In the other limit, if its carbon can also become graphite with no barrier, which may be too easy, the precursor alone still stops up to 650 °C in rev-vdW-DF2. Other residues, or fragments that don't reach bare C, can still shut the face, so that is no sign of stability either. Each functional takes free Ni(tmeda)Cl2 at its own lowest spin, with 0 unpaired electrons in rev-vdW-DF2, but 2 in r²SCAN+rVV10 and 2 in RPBE. On the face they all began from rev-vdW-DF2's spin, so one that favours another may bind it too weakly, by up to several tenths of an eV. At 200 °C in rev-vdW-DF2 the cycles don't settle, but swing, and their mean is given. Such swings need the model's uniform layer, and may not be real. In rev-vdW-DF2 at 200 °C a dose converts or removes nearly all of the main solid in the one layer within reach, so with a deeper reach it might go on. Near or below the simulated amounts of C*, DFT's layers rebuild the face or react, so their saturation is unsure, and a real face may go on reacting.", "rev-vdW-DF2": {"outcomes": {"50 to 175 °C": "no growth of Ni2Al3, with solid C favoured; the co-reactant by itself, from the clean face, goes on depositing its own metal", "200 °C": "the cycles deposit an excess of the co-reactant's metal, off the film's composition, with solid C favoured; a dose converts or removes nearly all of the main solid within reach, so the amounts may depend on that assumed depth; the co-reactant by itself, from the clean face, goes on depositing its own metal", "225 to 375 °C": "no growth of Ni2Al3, with solid C favoured; the co-reactant by itself, from the clean face, goes on depositing its own metal", "400 to 425 °C": "growth, off the film's composition, with solid C favoured; the co-reactant by itself, from the clean face, goes on depositing its own metal", "450 °C": "the cycles deposit an excess of the co-reactant's metal, off the film's composition, with solid C favoured; a dose converts or removes nearly all of the main solid within reach, so the amounts may depend on that assumed depth; the co-reactant by itself, from the clean face, goes on depositing its own metal", "475 to 650 °C": "unlimited growth, off the film's composition, with solid C favoured; a dose converts or removes nearly all of the main solid within reach, so the amounts may depend on that assumed depth; the co-reactant by itself, from the clean face, goes on depositing its own metal"}, "°C": [100, 150, 200, 250, 300, 350, 400], "Ni in a cycle": [0, 0.034, 2.4, 0, 0, 0.015, 0.5], "Al in a cycle": [0, 0, 54, 0, 0, 0.0066, 2.5], "Ni from the precursor alone, with no sink for its carbon": [0, 0, -0.012, 0, 0, 0.0052, 0], "Ni from the precursor alone, if its residues can form solids, and its carbon graphite, with no barrier": [0, 0, -0.012, 0, 0, 0.0056, 0], "atoms from Al(CH3CH(CH2)CH3)3 alone, in one dose after a long exposure of the clean face": [84, 1900, 28000, 57000, 55000, 170000, 460000], "still_changing_in_the_last_cycle": "125 to 150, 225 and 350 °C", "earlier_cycles_that_did_grow_where_the_last_doesn't,_if_ten_or_more": {"125 °C": 12, "175 °C": 39, "225 °C": 71, "250 °C": 45, "275 °C": 21, "375 °C": 10}, "where_the_layer_swings_from_cycle_to_cycle_so_that_the_last_ones'_mean_is_given": "200 °C", "C left in broken ligands by its first dose": [0.019, 0.092, 0.018, 0.035, 0.031, 0.019, 0.02], "at_175_°C_where_the_cycles_give_no_growth": {"left_on_each_nm2": {"Al*": 12, "Al(CH3CH(CH2)CH3)*": 2.7, "tmm*": 1.9, "CH*": 1.8}, "most_limiting_step": "None was confirmed. Making CH3N(CH)CH2CH2N(CH3)CH3* → CH3N(CH3)CH2CH2NCH3* + CH* ten times faster both ways raises the growth a few cycles later from 0.00049 to 0.023, the most of 2 tried that pile up no residue, but that gain fades. Over the last 20 of 200 more cycles the mean growth is 0.0008 with that haste, and 0.00041 without. No other step was followed so long."}}, "r²SCAN+rVV10": {"outcomes": {"50 °C": "no growth of Ni2Al3; the co-reactant by itself, from the clean face, goes on depositing its own metal", "75 °C": "growth; the co-reactant by itself, from the clean face, goes on depositing its own metal", "100 to 150 °C": "no growth of Ni2Al3, with solid AlN favoured; the co-reactant by itself, from the clean face, goes on depositing its own metal", "175 °C": "no growth of Ni2Al3, with solid C favoured; the co-reactant by itself, from the clean face, goes on depositing its own metal", "200 °C": "growth, off the film's composition, with solid C favoured; the co-reactant by itself, from the clean face, goes on depositing its own metal", "225 °C": "the cycles deposit an excess of the co-reactant's metal, off the film's composition, with solid AlN favoured; a dose converts or removes nearly all of the main solid within reach, so the amounts may depend on that assumed depth; the co-reactant by itself, from the clean face, goes on depositing its own metal", "250 to 300 °C": "the cycles deposit an excess of the co-reactant's metal, off the film's composition; a dose converts or removes nearly all of the main solid within reach, so the amounts may depend on that assumed depth; the co-reactant by itself, from the clean face, goes on depositing its own metal", "325 to 375 °C": "no growth of Ni2Al3, with solid C favoured; the co-reactant by itself, from the clean face, goes on depositing its own metal", "400 to 425 °C": "the cycles deposit an excess of the co-reactant's metal, with solid C favoured; the co-reactant by itself, from the clean face, goes on depositing its own metal", "450 °C": "growth, off the film's composition, with solid C favoured; the co-reactant by itself, from the clean face, goes on depositing its own metal", "475 to 500 °C": "the cycles deposit an excess of the co-reactant's metal, off the film's composition, with solid C favoured; the co-reactant by itself, from the clean face, goes on depositing its own metal", "525 °C": "the cycles deposit an excess of the co-reactant's metal, off the film's composition, with solid C favoured; a dose converts or removes nearly all of the main solid within reach, so the amounts may depend on that assumed depth; the co-reactant by itself, from the clean face, goes on depositing its own metal", "550 °C": "the cycles deposit an excess of the co-reactant's metal, off the film's composition, with solid Al4C3 favoured; a dose converts or removes nearly all of the main solid within reach, so the amounts may depend on that assumed depth; the co-reactant by itself, from the clean face, goes on depositing its own metal", "575 to 650 °C": "unlimited growth, off the film's composition, with solid C favoured; a dose converts or removes nearly all of the main solid within reach, so the amounts may depend on that assumed depth; the co-reactant by itself, from the clean face, goes on depositing its own metal"}, "°C": [100, 150, 200, 250, 300, 350, 400], "Ni in a cycle": [0, 0.011, 0.2, 15, 21, 0.008, 0.046], "Al in a cycle": [0, 0, -0.12, 35000, 150000, 0.28, 2.6], "Ni from the precursor alone, with no sink for its carbon": [0, 0.019, 0.018, -0.016, -0.013, 0.025, 0], "Ni from the precursor alone, if its residues can form solids, and its carbon graphite, with no barrier": [0, 0.019, 0.018, -0.016, -0.013, 0.025, 0], "atoms from Al(CH3CH(CH2)CH3)3 alone, in one dose after a long exposure of the clean face": [21, 340, 5700, 55000, 66000, 97000, 320000], "still_changing_in_the_last_cycle": "150 to 350 °C", "earlier_cycles_that_did_grow_where_the_last_doesn't,_if_ten_or_more": {"150 °C": 43, "175 °C": 34, "325 °C": 71, "350 °C": 25}, "C left in broken ligands by its first dose": [0, 0.0073, 0.1, 0.39, 0.5, 0.5, 0.48], "at_50_°C_where_the_cycles_give_no_growth": {"left_on_each_nm2": {"Ni(tmeda)*": 2.2, "H*": 1.5, "Al(CH3CH(CH2)CH3)Cl2*": 1.4, "Al(CH3CH(CH2)CH3)3Cl*": 0.4}}}, "optB88-vdW": {"°C": [100, 150, 200, 250, 300, 350, 400], "Ni in a cycle": [0, 0.022, 0, 0, 0, 0.011], "Al in a cycle": [0, -0.006, 0, 0, 0, -0.0082], "Ni from the precursor alone, with no sink for its carbon": [0, 0, -0.0083, 0, 0, 0.0053, 0], "Ni from the precursor alone, if its residues can form solids, and its carbon graphite, with no barrier": [0, 0, -0.0083, 0, 0, 0.0054, 0], "atoms from Al(CH3CH(CH2)CH3)3 alone, in one dose after a long exposure of the clean face": [52, 1000, 13000, 3600, 24000, 69000, 210000], "still_changing_in_the_last_cycle": "150 and 350 °C", "earlier_cycles_that_did_grow_where_the_last_doesn't,_if_ten_or_more": {"200 °C": 13, "225 °C": 21, "250 °C": 13, "375 °C": 10, "400 °C": 14}, "where_the_layer_swings_from_cycle_to_cycle_so_that_the_last_ones'_mean_is_given": "425 °C", "C left in broken ligands by its first dose": [0, 0.082, 0.051, 0.0098, 0.0093, 0.015, 0.16]}, "RPBE": {"outcomes": {"50 to 625 °C": "no growth of Ni2Al3", "650 °C": "self-limited growth, off the film's composition"}, "°C": [100, 150, 200, 250, 300, 350, 400], "Ni in a cycle": [0, 0, 0, 0, 0, 0, 0], "Al in a cycle": [0, -0.014, 0, 0, 0, 0, 0], "Ni from the precursor alone, with no sink for its carbon": [0, -0.013, 0, 0.008, 0, 0, 0], "Ni from the precursor alone, if its residues can form solids, and its carbon graphite, with no barrier": [0, -0.013, 0, 0.008, 0, 0, 0], "still_changing_in_the_last_cycle": "150 to 175, 250 and 475 °C", "C left in broken ligands by its first dose": [0, 0, 0, 0, 0, 0, 0], "at_400_°C_where_the_cycles_give_no_growth": {"left_on_each_nm2": {"Ni*": 12, "NiCl2*": 3.3, "NiCl*": 0.38}, "most_limiting_step": "Al* + Cl* → AlCl*, in the dose and purge of Al(CH3CH(CH2)CH3)3. Its barrier on the bare face is 0.81 eV. Made ten times faster both ways, it raises the growth a few cycles later from 0.0017 to 0.014, the most of 5 tried that pile up no residue. Over the last 20 of 200 more cycles the mean growth is 0.0096 with that haste, and 0.0014 without."}}, "rev-vdW-DF2, if every adsorbate crowds every other": {"50 °C": "no growth of Ni2Al3, with solid AlCl3 favoured", "75 to 225 °C": "no growth of Ni2Al3; the co-reactant by itself, from the clean face, goes on depositing its own metal", "250 °C": "the cycles deposit an excess of the co-reactant's metal, off the film's composition; a dose converts or removes nearly all of the main solid within reach, so the amounts may depend on that assumed depth; the co-reactant by itself, from the clean face, goes on depositing its own metal", "275 °C": "no growth of Ni2Al3, with solid C favoured; the co-reactant by itself, from the clean face, goes on depositing its own metal", "300 °C": "no growth of Ni2Al3; the co-reactant by itself, from the clean face, goes on depositing its own metal", "325 °C": "no growth of Ni2Al3, with solid C favoured", "350 °C": "no growth of Ni2Al3", "375 to 650 °C": "no growth of Ni2Al3; the co-reactant by itself, from the clean face, goes on depositing its own metal"}, "rev-vdW-DF2, if a metal atom can join or leave the film with one halogen, as at a kink": {"50 to 175 °C": "no growth of Ni2Al3, with solid C favoured; the co-reactant by itself, from the clean face, goes on depositing its own metal", "200 °C": "the cycles deposit an excess of the co-reactant's metal, off the film's composition, with solid C favoured; a dose converts or removes nearly all of the main solid within reach, so the amounts may depend on that assumed depth; the co-reactant by itself, from the clean face, goes on depositing its own metal", "225 to 375 °C": "no growth of Ni2Al3, with solid C favoured; the co-reactant by itself, from the clean face, goes on depositing its own metal", "400 to 425 °C": "growth, off the film's composition, with solid C favoured; the co-reactant by itself, from the clean face, goes on depositing its own metal", "450 °C": "the cycles deposit an excess of the co-reactant's metal, off the film's composition, with solid C favoured; a dose converts or removes nearly all of the main solid within reach, so the amounts may depend on that assumed depth; the co-reactant by itself, from the clean face, goes on depositing its own metal", "475 to 650 °C": "unlimited growth, off the film's composition, with solid C favoured; a dose converts or removes nearly all of the main solid within reach, so the amounts may depend on that assumed depth; the co-reactant by itself, from the clean face, goes on depositing its own metal"}}, "one_simulated_cycle": {"about": "The mean of the last 26 of the 100 cycles, which swing, of rev-vdW-DF2's simulation at 200 °C, on each nm². Only the largest amounts are given.", "doses": [{"dose": "Ni(tmeda)Cl2", "gases_given_off_less_taken_up": {"Ni(tmeda)Cl2(g)": -2.4, "tmeda(g)": 2.4, "AlCl3(g)": 1.1, "H2(g)": 0.0086}, "left_after_its_purge": {"Ni*": 7.4, "AlCl3*": 3.3, "tmm*": 1.7, "CH*": 1.5, "NiCl2*": 1.3, "Cl*": 0.053}, "change_in_solids": {"Al(s)": -1.0, "Ni5Al3(s)": 0.2, "Ni3Al(s)": 0.19, "NiAl3(s)": -0.036}}, {"dose": "Al(CH3CH(CH2)CH3)3", "gases_given_off_less_taken_up": {"CH3C(CH2)CH3(g)": 170, "H2(g)": 84, "Al(CH3CH(CH2)CH3)3(g)": -57, "Al(CH3CH(CH2)CH3)2Cl(g)": 1.1, "Al(CH3CH(CH2)CH3)Cl2(g)": 0.12, "AlCl3(g)": 0.065}, "left_after_its_purge": {"Ni*": 6.8, "AlCl3*": 3.1, "tmm*": 1.7, "CH*": 1.5, "Al*": 0.95, "NiCl2*": 0.95}, "change_in_solids": {"Al(s)": 50, "NiAl3(s)": 1.7, "Ni3Al(s)": -0.17, "Ni5Al3(s)": -0.061}}]}, "simulated_window_up_to_400_°C": {"rev-vdW-DF2": "none", "r²SCAN+rVV10": "none", "optB88-vdW": "none", "RPBE": "none", "agreement": "No functional has one.", "rev-vdW-DF2, if every adsorbate crowds every other": "none", "rev-vdW-DF2, if a metal atom can join or leave the film with one halogen, as at a kink": "none"}}